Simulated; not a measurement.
{"formula": "Nb3Mn", "space_group": "Immm", "property": "optical response and colour of a metal", "method": {"name": "r²SCAN", "program": "dft", "known_error": "In our tests on 21 metals, its reflectance near 633 nm missed the measured one by 4 percentage points in the median, but by 19 to 28 in copper, TiN and AuAl₂, and in an earlier test by 38 in VN."}, "notes": ["The spectrum is that of independent particles, without local fields or spin–orbit coupling. The free electrons' damping isn't calculated, but taken as 0.1 eV. The transitions between bands are smeared by 0.1 eV, and their lifetimes, which would smooth peaks and dips, are left out.", "A reflectance is a flat surface's at normal incidence, and the colour is that of its mirror reflection in daylight. They and ε are means over polarisations. The film is free-standing and has that mean ε, and the sunlight is AM1.5G. The sphere is far smaller than the wavelength, and a value for a range is a mean over photon energy.", "These are the figures of the magnetic order that is given, and can change much with that order. The plasma energy and colour can be far off if the moments are false. Its magnetic order, with its orbitals, has less symmetry than the structure, and so adds to any difference between polarisations. Domains, or warmth, would average that part out.", "The lowest plasmon is taken as the first energy at which ε₁ rises through zero with an ε₂ under 2, or under 5 if that zero is sharp. The strongest peak of energy loss can lie far higher. Over 8 eV ε₁ often grazes zero, so the plasmon can be many eV wide, and another zero could have counted. Its energy hasn't been tested against measurement.", "The remaining notes are on the crystal's structure and ground state.", "r²SCAN can give a metal moments that are too large, or that the real one lacks, and can choose the wrong order."], "caution": "The crystal's structure or ground state is in some doubt; see the notes after the results.", "values": {"unscreened_plasma_energy_of_free_electrons_eV": 4.57, "least_unscreened_plasma_energy_over_polarisations_eV": 3.76, "polarisation_of_plasmon_and_onset": "along a", "lowest_plasmon_eV": 13.64, "interband_onset_eV": null, "reflectance_percent": {"450 nm": 58, "550 nm": 63, "633 nm": 67, "650 nm": 67}, "permittivity_at_633_nm": {"ε1": -10, "ε2": 28}, "interband_ε2": {"0.5 eV": 106, "0.75 eV": 85, "1 eV": 63, "1.25 eV": 51, "1.5 eV": 40, "2 eV": 27, "3 eV": 17, "5 eV": 14}, "plasmonic_quality_−ε1/ε2_at_633_nm": 0.37, "colour_CIELAB": {"L*": 84, "a*": 1, "b*": 5, "C*": 5}, "sunlight_absorbed_by_an_opaque_piece_percent": 32, "daylight_through_a_10_nm_film_percent": 17, "width_of_hyperbolic_range_eV": 0.0, "absorption_of_a_small_sphere_in_water_um2_per_um3": {"400 to 700 nm": 12, "700 to 1350 nm": 3.0}, "mean_interband_ε2_from_800_to_2500_nm": 66}, "structure": {"cell": {"a": 3.296, "b": 4.618, "c": 8.868}, "sites": [["Nb", "2a", 0, 0, 0], ["Nb", "4j", 0.5, 0, 0.2498], ["Mn", "2c", 0.5, 0.5, 0]], "relaxed_in": "r²SCAN", "starting_structure": "a calculated one from the Alexandria database"}, "ground_state": {"method": "r²SCAN", "program": "dft", "energy_above_hull_meV_per_atom": 85, "magnetic_order": "antiferromagnetic"}, "notes_on_the_results": {"notes": ["The free electrons' plasma energy is 4.57 eV (5.6 along a, 3.8 along b and 4.2 along c). The plasmon is given for light polarised along a, where the crystal conducts best. That polarisation's ε₁ first rises through zero at 11.64 eV, but with an ε₂ of 2.0 that is too damped to count as a plasmon. With such a loss a zero counts only if its width is under a fifth of its energy, and this one's width is 8.11 eV. The lowest zero that is sharp, or has little loss, is the plasmon at 13.64 eV.", "For light polarised along a, the ε₂ of the transitions between bands is already over 1 at 0.3 eV, the lowest energy that is looked at, so no onset is given. A clear window, in which it stays under 1 just above the plasmon, is looked for only where the plasmon lies under 5 eV.", "At 633 nm, depending on the polarisation, the reflectance runs from 65 to 68%, a contrast of 3 points.", "The absorption of a small sphere of it in water has no strong, clear peak between 0.5 and 5 eV, but rises to 36 μm² per μm³ by 5 eV. The sphere's plasmon needs ε₁ near −3.5 and a small ε₂.", "From 3.51 eV to 3.76 eV, ε₁ is negative for one polarisation and positive for another. But to count as hyperbolic it has to be larger in size than ε₂ in both, and no such range is 0.05 eV wide. Within that stretch it comes nearest at 3.64 eV, where ε is −2.3 + 15i along a, 0.26 + 16i along b and −2.7 + 16i along c.", "The remaining notes are on the crystal's structure and ground state.", "In its magnetic order, a distortion strains the crystal by up to 0.9%, which is averaged out in the structure that is given."]}, "run_times": {"this_property": ["r²SCAN single point with independent-particle optics (8 atoms, 675 k-points, 137 bands, k·p interpolation between the k-points, spin-polarised): 2.0 min on 16 vCPUs (AMD EPYC)."]}}